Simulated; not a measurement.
{"formula": "Y4As3", "space_group": "R-3m", "property": "Bader charges", "method": {"name": "r²SCAN+rVV10, with Bader's analysis of the density", "program": "our DFT code", "known_error": "In our tests on over 100 crystals, our DFT code's and VASP's mean charges of an element differed by 0.01 e in the median, and by about 0.3 e at most, in perchlorates, where our DFT code's match a calculation with all the electrons."}, "notes": ["Sites are numbered by element in the order of the structure's list, and are given only where an element's atoms differ by 0.05 e or more.", "A Bader charge is not an oxidation state: in a salt it's usually smaller, and in an alloy it also counts how the atoms share the space.", "Our own script averages the atoms' charges, and gives any maximum of the density on a bond between two like atoms of a non-metal or metalloid to those atoms.", "Electrons between the atoms, as in an electride, count as an atom's unless the density has a maximum there."], "values": {"mean_charges_e": {"Y": 1.45, "As": -1.94}, "charges_of_unlike_sites_e": {"Y1": 1.13, "Y2": 1.77, "As1": -1.87, "As2": -1.97}, "mean_basin_volumes_Å3": {"Y": 21.1, "As": 33.8}}, "structure": {"cell": {"a": 4.079, "c": 38.669}, "sites": [["Y", "6c", 0, 0, 0.1267], ["Y", "6c", 0, 0, 0.3754], ["As", "3a", 0, 0, 0], ["As", "6c", 0, 0, 0.2464]], "relaxed_in": "r²SCAN+rVV10", "starting_structure": "a calculated one from the Alexandria database"}, "ground_state": {"method": "r²SCAN+rVV10", "program": "our DFT code", "energy_above_hull_meV_per_atom": 55, "magnetic_order": "none"}, "notes_on_the_results": {"notes": ["The remaining notes are on the crystal's structure and ground state.", "An estimate puts this formula's other structure higher. It rests on a stored DFT result in our DFT code's r²SCAN, shifted by a fit to the scale of our DFT code's r²SCAN+rVV10. Only the shift depends on a structure that a learned potential relaxed."]}, "run_times": {"this_property": ["Our DFT code, r²SCAN+rVV10 single point with Bader charges (7 atoms, 675 k-points): 32 s on 4 vCPUs (AMD EPYC)."]}}